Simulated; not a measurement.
{"formula": "Sr6NiPt", "space_group": "P-31c", "property": "magnetic ground state among collinear orders", "method": {"name": "r²SCAN", "program": "dft", "known_error": "On metals of V to Ni other than oxides and halides in our tests, it told rightly whether a magnet has a net moment or is an antiferromagnet in 82 of 96, made strong magnets' net moments 14% too large on average, and gave moments to 13 of 22 that have no magnetic order. Its competing phases and elements may have used any of our builds. Put on one zero, their energies agreed within 0.13 meV per atom in nine of ten, but about one magnetic run in fifty ended in another state."}, "notes": ["The moments are spins alone, and a site's is that within a sphere whose radius is about 0.4 of its atom's shortest bond.", "The values with spin–orbit coupling rest on a further run, with no atom moved and the spins started along c. All the others leave it out.", "The polarisation is averaged over about 0.1 eV."], "caution": "Some of these results are doubtful; see the notes after them.", "values": {"magnetic_order": "ferromagnetic", "kind_of_order_is_decided_in_this_method": false, "net_moment_μB_per_formula_unit": 0.12, "magnetisation_T": 0.004, "site_moments_μB": {"Ni": 0.1}, "spin_polarisation_at_fermi_level_percent": 13, "with_spin_orbit": {"net_spin_moment_μB_per_formula_unit": 0.07}, "without_it_on_the_same_k_points": {"net_spin_moment_μB_per_formula_unit": 0.1}, "list_of_orders": [{"order": "parallel spins", "energy_meV_per_magnetic_atom": 0}, {"order": "no moments", "energy_meV_per_magnetic_atom": 0.9}]}, "structure": {"cell": {"a": 7.38, "c": 14.22}, "sites": [["Sr", "12i", 0.0119, 0.3333, 0.1241], ["Ni", "2b", 0, 0, 0], ["Pt", "2c", "1/3", "2/3", 0.25]], "relaxed_in": "r²SCAN", "starting_structure": "a calculated one from the Alexandria database"}, "ground_state": {"method": "r²SCAN", "program": "dft", "energy_above_hull_meV_per_atom": 56}, "notes_on_the_results": {"notes": ["By their coarse meshes of k-points, the list's energies can be several meV off.", "The magnetic order is undecided, since no order with opposed spins was tried. The values are for parallel spins. DFT often gives a metal weak moments that the real one lacks, so this one's may not be real.", "This is the lowest state found from two collinear starts. The list's distances and energies, per Ni, are from rougher runs with fewer k-points, on the structure relaxed from parallel spins. With the two compared states relaxed and with the full k-points, the best other state lies 1.0 meV per Ni higher."]}}